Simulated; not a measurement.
{"formula": "LiCuZrSe3", "space_group": "P2_1/m", "property": "orbital make-up of the electronic states", "method": {"name": "r²SCAN, with Löwdin's projections of the states", "program": "our DFT code", "known_error": "In our tests on 61 crystals, our DFT code and VASP agreed within 0.05 eV on a centre and 1 point on a share nine times in ten, but another choice of orbitals often changes a share by 10 to 60% of itself, and typically moves a centre by 0.1 eV, or by 0.3 for an early metal's d and 0.7 for a metal's p."}, "notes": ["Our DFT code projects the states on free atoms' orbitals, made orthogonal by Löwdin's method, and our own script averages over energy, so counts and shares are approximate.", "A shell's centre is the mean energy of the middle 80% of its filled states, over all its element's atoms, and its marks are the means around their 10% and 90% points. Its count includes its share of the bonds, so a formally empty shell has one too.", "Energies are from the valence-band top, and states are counted down to −12 eV, or −17 for Zr 4d and Se 4p. A shell may have gaps between its marks, so its centre is a mean and needn't be a level. Weight in a distant band can pull a mark far out, and the centre too.", "The shares of the highest filled and the lowest empty state are means over any states that are degenerate with them. Those within 0.3 eV can differ, since a flatter band nearby can outweigh that state.", "The rest of the states lies in shells that aren't named, such as most elements' outer s, or in no orbital, as between the atoms. Most metals' empty p shells aren't projected on, so their neighbours' counts and shares take in part of that weight.", "These states are calculated without spin–orbit coupling, which would split Se 4p.", "The remaining notes are on the crystal's structure and ground state.", "r²SCAN puts Cu's and Ag's filled d levels too high, so such a compound's gap is typically 0.6 to 1.1 eV too narrow, and can close."], "structure": {"cell": {"a": 7.521, "b": 3.791, "c": 9.123, "beta": 104.25}, "sites": [["Li", "2e", 0.2352, 0.25, 0.2888], ["Cu", "2e", 0.0844, 0.25, 0.5898], ["Zr", "2e", 0.6865, 0.25, 0.177], ["Se", "2e", 0.0746, 0.25, 0.8498], ["Se", "2e", 0.5815, 0.25, 0.855], ["Se", "2e", 0.7391, 0.25, 0.4738]], "relaxed_in": "r²SCAN", "starting_structure": "a calculated one from the Alexandria database"}, "values": {"filled_shells": {"Cu 3d": {"electrons_per_atom": 9.7, "centre_eV": -2.59, "lower_mark_eV": -4.1, "upper_mark_eV": -1.2}, "Zr 4d": {"electrons_per_atom": 2.7, "centre_eV": null, "lower_mark_eV": null, "upper_mark_eV": -1.4}, "Se 4p": {"electrons_per_atom": 4.7, "centre_eV": -3.16, "lower_mark_eV": -5.0, "upper_mark_eV": -1.1}}, "shares_within_0.3_eV_of_the_valence_band_top_percent": {"Se 4p": 54, "Cu 3d": 34, "Zr 4d": 10, "the rest": 2}, "shares_within_0.3_eV_of_the_conduction_band_bottom_percent": {"Zr 4d": 77, "Se 4p": 14, "Cu 3d": 2, "the rest": 7}, "shares_of_the_highest_filled_state_percent": {"Se 4p": 56, "Cu 3d": 33, "Zr 4d": 10, "the rest": 1}, "shares_of_the_lowest_empty_state_percent": {"Zr 4d": 80, "Se 4p": 11, "Cu 3d": 2, "the rest": 7}}, "ground_state": {"method": "r²SCAN", "program": "our DFT code", "energy_above_hull_meV_per_atom": 6, "magnetic_order": "none"}, "notes_on_the_results": {"notes": ["Part of Zr 4d lies far down, among the s bands, which pull its lower mark down to −9.3 eV, and can pull its centre too, which comes out at −3.43 eV, so neither is given as a value."]}, "run_times": {"this_property": ["Our DFT code, r²SCAN single point with density of states (12 atoms, 128 k-points, 840-point k-mesh for the density of states): 53 s on 16 vCPUs (Intel Xeon)."]}}